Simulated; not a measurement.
{"formula": "Rb2Ag2SrCl6", "space_group": "C2/m", "property": "relaxed structure and formation energy", "method": {"name": "r²SCAN+rVV10", "program": "dft"}, "notes": ["A learned potential took the relaxation's first steps, and DFT finished it. No distortion of lower symmetry was looked for, except any that an order of spins or orbitals brings, so the crystal may be unstable against one.", "The hull is built from a list of measured and predicted phases of these elements, in the same method. Most of those were relaxed by a learned potential and then loosely by DFT, which in a few left the potential's cell as it was.", "In our tests the cohesive energies of 22 transition metals missed by 0.4 eV per atom on average, and a compound carries its elements' errors in proportion.", "A label such as Cl1 counts that element's sites, in the structure's order.", "The formation energy is relative to bcc Rb, fcc Ag, fcc Sr (ferromagnetic in r²SCAN+rVV10, unlike the real metal; the moments lower that metal by about 8 meV per Sr atom) and Cl₂ molecules.", "Our list of phases has no other structure of this formula, so none was compared.", "r²SCAN+rVV10 puts Cu's and Ag's filled d levels too high, so such a compound's gap is typically 1 to 2 eV too narrow, and can close."], "structure": {"cell": {"a": 13.964, "b": 7.434, "c": 7.32, "beta": 118.1}, "sites": [["Rb", "4i", 0.2411, 0, 0.6865], ["Ag", "4i", 0.4253, 0, 0.2884], ["Sr", "2a", 0, 0, 0], ["Cl", "4i", 0.2271, 0, 0.1183], ["Cl", "8j", 0.0632, 0.2578, 0.3255]], "relaxed_in": "r²SCAN+rVV10", "before_relaxation": {"source": "a calculated one from the Alexandria database", "space_group": "C2/m", "cell": {"a": 13.704, "b": 7.817, "c": 7.877, "beta": 118.92}, "sites": [["Rb", "4i", 0.2326, 0, 0.6827], ["Ag", "4i", 0.4399, 0, 0.2824], ["Sr", "2a", 0, 0, 0], ["Cl", "4i", 0.2331, 0, 0.1018], ["Cl", "8j", 0.0645, 0.2475, 0.312]]}}, "values": {"formation_energy_eV_per_atom": -1.811, "energy_above_hull_meV_per_atom": 76, "cohesive_energy_eV_per_atom": 3.43, "band_gap_eV": 3.4, "gap_is_direct": false, "least_direct_gap_eV": 3.47, "density_g_per_cm3": 3.4, "volume_Å3_per_atom": 30.47, "magnetic_order": "none", "dimensions_of_bonding": 3, "is_polar": false, "nearest_neighbours_Å": {"Ag–Cl": 2.44, "Sr–Cl": 2.85, "Rb–Cl": 3.26}, "neighbours": {"Rb": "8 Cl (5 at 3.26 to 3.31 and 3 at 3.93 to 4.07 Å) and 1 Ag at 3.92 Å [2 more Cl at 4.62 Å]", "Ag": "5 Cl (1 at 2.44, 2 at 2.56 and 2 at 3.29 Å) and 1 Ag at 2.80 Å", "Sr": "6 Cl (4 at 2.85 and 2 at 2.87 Å) [SrCl₆ octahedron, angles 83 to 97°]", "Cl1": "1 Ag at 2.44 Å, 1 Sr at 2.87 Å and 4 Rb (1 at 3.26, 2 at 3.93 and 1 at 4.07 Å)", "Cl2": "2 Ag at 2.56 and 3.29 Å, 1 Sr at 2.85 Å and 2 Rb at 3.26 and 3.31 Å"}, "lowest_mixture_of_other_formulas": [{"formula": "Rb2AgCl3", "space_group": "Pnma", "share_of_atoms": 0.409, "formation_energy_eV_per_atom": -1.755, "structure_is_from": "the Materials Project"}, {"formula": "RbSr2Cl5", "space_group": "P2_1/c", "share_of_atoms": 0.364, "formation_energy_eV_per_atom": -2.795, "structure_is_from": "the Materials Project"}, {"formula": "AgCl", "space_group": "Fm-3m", "share_of_atoms": 0.227, "formation_energy_eV_per_atom": -0.673, "structure_is_from": "the Materials Project"}], "energy_above_that_mixture_meV_per_atom": 76}, "notes_on_the_results": {"notes": ["Through its 5 Cl, Ag shares a face with 1 Ag, and corners with 5 Sr. Through its 6 Cl, Sr shares corners with 10 Ag. That count leaves out Rb.", "No moments survive from a start with parallel spins.", "The band gap is indirect, from the zone-boundary point k = (0, 0, 0.5) to Γ. The least direct gap lies at Γ. Here k is in the reciprocal axes of the conventional cell."], "on_the_method": {"known_error": "On compounds with a large volume per atom in our tests, it missed measured formation enthalpies by 0.06 eV per atom and volumes by 1.7% on average. Its competing phases and elements may have used any of our builds. Put on one zero, their energies agreed within 0.13 meV per atom in nine of ten, but about one magnetic run in fifty ended in another state."}}, "run_times": {"relaxation_and_ground_state": ["The learned potential PET-MAD, first guess at the structure, which DFT may not use (11 atoms): 13 s on 4 vCPUs (AMD EPYC).", "r²SCAN+rVV10 single point (11 atoms, 3×3×3 k-mesh, spin-polarised): 28 s on 4 vCPUs (Intel Xeon).", "r²SCAN+rVV10 single point (11 atoms, 120 k-points): 10 s on 16 vCPUs (Intel Xeon).", "r²SCAN+rVV10 relaxation (11 atoms, 3×3×3 k-mesh, 6 steps): 8 s on 16 vCPUs (Intel Xeon).", "r²SCAN+rVV10 single point with band energies (11 atoms, 30 k-points, bands at 81 k-points): 16 s on 16 vCPUs (Intel Xeon).", "r²SCAN+rVV10 single point with band energies (11 atoms, 30 k-points, bands at 20 k-points): 21 s on 4 vCPUs (Intel Xeon).", "Together these used 13 vCPU-minutes."]}}